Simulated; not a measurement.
{"step": "MoO2Br2* → MoO2Br* + Br*", "covered_by": "Br*, 6 in the cell, or 5.3 a nm²", "face": "Mo(110)", "about": "Part of a network of reactions for the thermal atomic layer deposition of Mo on itself. The slab was cut from the crystal at rev-vdW-DF2's lattice (a = 3.149 Å), and is 6.7 Å thick, with its lowest 50% of atoms held. In rev-vdW-DF2's tests of this slab with Cl, CO and an adatom, a finer k-mesh than the energies' moved an energy of adsorption by up to 0.03 eV (1.5%), a wider cell (where the site was the same) by 0.02 eV (0.8%), and more held layers by 0.02 eV (0.9%), where the percentages are of those energies' mean size. ", "method": "Plane-wave PAW DFT in our DFT code. rev-vdW-DF2 made the structures and vibrations, from starts that learned potentials proposed, and r²SCAN+rVV10, optB88-vdW and RPBE are single points on those structures. optB88-vdW is close kin to rev-vdW-DF2, so their agreement shows little. RPBE has no dispersion, so it binds large fragments too weakly, to the slab and to each other. A star marks what is adsorbed. Energies are electronic, with no zero-point energy unless they say so. PET-MAD ran with D3 dispersion. The slab is Mo64, with its lowest 32 atoms held, in a cell of 1.12 nm² by 25 Å, with a dipole correction. Its k-mesh is 2×2 shifted for structures and 3×3 for energies, which are extrapolated from a Gaussian smearing of 0.2 eV. Each energy had a search for lower electronic states. rev-vdW-DF2's also tested for a magnet, and the other methods have spin only where it found one. In a bond or a structure the slab's atoms are marked (s) and the layer's (l), and z is from the slab's highest atom under the layer alone. Atoms count as bonded within 1.22 times the sum of their covalent radii plus 0.1 Å, and hollows of different stacking aren't told apart. Wavenumbers are with the slab held still, so by the reduced mass the stretch of a bond to one of its atoms is too low, by up to about half where that atom is much the lighter. The layer is held still too, so the stretch of a heavy atom's bond to one of its light atoms can be several times too low. The layer's copies are spectators, and whatever the equation names is added to them. Every structure has that same count, which stay whole on the slab but are arranged anew, and its energy is taken against the layer alone, as its own search arranged it, which needn't be the lowest way. What is added can squeeze the spectators into the rest of a small cell, which can cost more than on a wide face at this coverage. Only a metal atom that is added, bare or in a complex, may bond to spectators, and not if one of its ligands is their like. Any other bond to one counts as another species, and so as another step. Whether such a layer would form, or last at a process's temperature, isn't tested here. Each reactant and product is at its lowest found, in a cell of its own with the whole layer. But MoO2Br2* was sought by landing the free molecule, so a lower form may lie behind a barrier. A path may pass through such a form, and the values still count from the given one.", "the_layer_alone_in_rev-vdW-DF2": {"copies_by_their_bonds": {"Br to 3 Mo": 6}}, "search": "The learned potential PET-MAD began 18 scans and 40 guesses with the bonds half made, tried tops in 80 further arrangements of the spectators, and refined the lowest. DFT tried 3 of its lowest paths, and a lower one may exist. Moves between sites, of the spectators too, are taken to be faster than the step.", "known_errors": ["Against 15 barriers of small molecules on Ru, Rh, Ir and NiAl, derived from measurements (three are those of functionals that match molecular beams, one of them RPBE), the mean absolute error was 0.41 eV (46% of the mean size) in rev-vdW-DF2, 0.50 (55%) in r²SCAN+rVV10, 0.35 (39%) in optB88-vdW and 0.16 (18%) in RPBE. On average rev-vdW-DF2 put the 7 from the gas 0.56 eV (77%) too low, the 5 splittings on the surface 0.29 eV (31%) too low and the 3 recombinations 0.28 eV (22%) too high. In rev-vdW-DF2, 29 differences between them of over 0.2 eV (0.87 on average) were 58% off, and 86% had the right sign. So rev-vdW-DF2 missed our pass mark (0.2 eV and 25%, with differences under 50% off and 85% right in sign). RPBE met it. Trends between faces are barely tested. No measured case had a halogen, a precursor or a large ligand, or was on Mo or a silicide.", "In all 26 whole reactions that were checked against tabulated enthalpies (of metal halides, carbonyls and RuO₄), all four methods put the way from the gaseous precursor to the film too far uphill, by a mean 1.6 to 1.9 eV a molecule (47% to 57% of the mean size). Their spread doesn't show this error, and how it's shared among the steps is unknown.", "That check is of clean faces. Among spectators only two values were checked, water's binding among O on Ru and CO's barrier to burning among O on Rh (with 0.44 of a layer, against the measured 0.5), and the mean absolute error was 0.18 eV (20% of the mean size) in rev-vdW-DF2, 0.33 (37%) in r²SCAN+rVV10, 0.18 (21%) in optB88-vdW and 0.27 (30%) in RPBE. These are too few for a pass.", "A lower arrangement may exist. A fragment that is no step's reactant has seldom had such a start.", "Of 161 random states and tops on covered faces, a search twice as long from another seed found one lower by over 0.1 eV for 29 (18%), by 1.12 eV at most, and only a higher one for 25. It found one for 1 of the 2 that had none.", "In 14 random cases with no spin in the narrower cells, VASP's r²SCAN+rVV10 gave the saddles' heights over their two ends within 0.008 eV of this program's on average (1.0% of their mean size), and 0.04 eV at worst."], "outcome": "The top is a saddle that was converged on DFT's forces, with a negative curvature along its mode. DFT relaxations from its two sides gave the structures before and after it. Those could stop at 0.05 eV/Å, so either may be a shelf and no true minimum. The Mo–Br distance is already 3.44 Å in the minimum before this saddle, which is past what counts as a bond. DFT also followed that first stretch, and its top lies 0.03 eV lower in rev-vdW-DF2.", "top_above_the_reactants_eV": {"covered": {"rev-vdW-DF2": 0.46, "r²SCAN+rVV10": 0.5, "optB88-vdW": 0.46}, "clean": {"r²SCAN+rVV10": 0.3, "optB88-vdW": 0.25, "RPBE": 0.23}}, "top_above_the_free_molecule_eV": {"covered": {"rev-vdW-DF2": -3.12, "r²SCAN+rVV10": -3.63, "optB88-vdW": -3.06, "RPBE": -0.62, "range": "3.01 eV, 115% of their mean size (0.57 eV without RPBE)", "signs": "agree"}, "clean": {"rev-vdW-DF2": -5.18, "r²SCAN+rVV10": -5.75, "optB88-vdW": -5.12, "RPBE": -3.07}}, "rise_of_the_top_from_the_clean_face_eV": {"rev-vdW-DF2": 2.06, "r²SCAN+rVV10": 2.12, "optB88-vdW": 2.06, "RPBE": 2.45, "range": "0.39 eV, 18% of their mean size (0.06 eV without RPBE)", "signs": "agree"}, "entrance": "PET-MAD pressed the molecule through the layer onto the slab and lifted it off in several ways, and DFT relaxed only the highest point of the lowest one or two, with the height of its centre held and springs that keep its bonds from stretching far, which can raise it. A point whose layer then moved by over 0.8 Å is passed over, so the easiest way in may be lower. It lay 3.7 Å from the slab, and at -0.14 eV against the free molecule in rev-vdW-DF2. So no clear barrier over the gas was seen, but the potential may hide one further in.", "rates": {"about": "By transition-state theory, at kT/h over the highest in free energy of the top and the two sides, with no tunnelling, diffusion or count of equivalent paths. Where two fragments meet, a constant is per site, and is to be multiplied by both coverages. The adsorbate's atoms vibrate harmonically on a rigid slab, with imaginary modes and those under 50 cm⁻¹ raised to that, which understates the entropy of what is loosely bound. They leave out the layer's own vibrations and the entropy of its arrangements. The products apart have no energy here, so no rise to them is counted.", "°C": [200, 300, 400], "forward": {"rev-vdW-DF2_zero_point_change_to_the_top_eV": -0.01, "rev-vdW-DF2_prefactor_over_the_top_at_300_°C_per_s": "4.0e+12", "log10_rate_constant_per_s": {"rev-vdW-DF2": [7.8, 8.6, 9.2], "r²SCAN+rVV10": [7.3, 8.3, 8.9], "optB88-vdW": [7.8, 8.6, 9.2], "RPBE": [9.9, 10.4, 10.7], "range": [2.6, 2.1, 1.8], "range_without_RPBE": [0.5, 0.3, 0.3]}}, "from_the_gas": {"about": "Of an ideal gas that is trapped at every collision, and then either leaves or takes this step, on 15 sites a nm². It assumes a free way to where the path begins, which may be a ready hole in the layer, so the real chance may be orders of magnitude lower.", "collisions_per_site_and_s_at_10_Pa": [4800.0, 4300.0, 4000.0], "log10_chance_per_collision_if_the_way_in_is_free": {"rev-vdW-DF2": [0.0, 0.0, 0.0], "r²SCAN+rVV10": [0.0, 0.0, 0.0], "optB88-vdW": [0.0, 0.0, 0.0], "RPBE": [-0.4, -1.2, -1.9], "range": [0.4, 1.2, 1.9], "range_without_RPBE": [0.0, 0.0, 0.0]}}}, "in_rev-vdW-DF2": {"apart": {"MoO2Br2*": "Mo to 4 Mo; Br to 2 Mo; Br to 1 Mo; O to 3 Mo (×2)", "Br*": "Br to 3 Mo"}, "along_the_path": {"before": {"eV_against_the_top_on_the_structures_mesh": -0.04, "parting_Mo1–Br3_Å": 3.44, "bonded": "Mo to 4 Mo; Br to 3 Mo; O to 3 Mo (×2)"}, "top": {"eV_against_the_top_on_the_structures_mesh": 0.0, "parting_Mo1–Br3_Å": 3.85, "bonded": "Mo to 4 Mo; Br to 2 Mo; O to 3 Mo (×2)"}, "after": {"eV_against_the_top_on_the_structures_mesh": -0.09, "parting_Mo1–Br3_Å": 4.75, "bonded": "Mo to 4 Mo; Br to 3 Mo; O to 3 Mo (×2)"}}, "at_the_top": {"bonds_to_the_slab_Å": {"Mo1–Mo(s)": [2.52, 2.63, 2.84, 2.92], "Br3–Mo(s)": [2.57, 2.69], "O4–Mo(s)": [2.06, 2.13, 2.19], "O5–Mo(s)": [2.04, 2.14, 2.25]}, "own_bonds_Å": {"Mo1–Br2": 2.43, "Mo1–O4": 2.05, "Mo1–O5": 2.08}, "bader_charge_e": -2.15, "bader_charges_e": {"Mo1": 0.96, "Br2": -0.47, "Br3": -0.47, "O4": -1.08, "O5": -1.09}, "work_function_eV": {"the_layer_alone": 4.43, "with_it": 4.75}, "wavenumbers_cm-1": "26i 35 55 100 103 139 162 169 282 353 368 388 417 508 530", "to_the_nearest_spectators_Å": ["O4–Br(l) 3.01", "O5–Br(l) 3.25", "Br3–Br(l) 3.57"], "structure_Å": "Mo1 0.00 0.00 1.89; Br2 0.04 1.21 3.99; Br3 3.05 2.34 2.20; O4 -1.93 -0.38 1.30; O5 0.33 -1.95 1.25; Mo(s) 1.90 -1.18 0.02; Mo(s) 0.93 1.35 -0.01; Mo(s) -0.88 -1.27 -0.24; Mo(s) -1.72 1.37 0.09; Mo(s) 2.76 3.92 0.04; Mo(s) 3.73 1.40 -0.10; Mo(s) -3.48 -1.21 0.00; Mo(s) 0.12 -3.77 -0.05; Br(l) -4.83 -0.40 2.07; Br(l) -1.19 -4.70 2.06; Br(l) 2.80 5.90 2.06"}}, "doubts": ["Some of these results are doubtful; see the notes after them."], "notes_on_the_results": {"doubts": ["On PET-MAD 97 of 112 starts of MoO2Br2* on the clean face broke up, so it may split as it lands. Its state is only the lowest that stayed whole."]}, "run_times": ["a search for a fragment's layers with the learned potential PET-MAD (78 atoms): 1,186 s on 16 vCPUs (AMD EPYC).", "anneals by molecular dynamics, and relaxations with a learned potential, and not DFT (70 atoms): 137 s on one shared H100.", "relaxations with a learned potential, and not DFT (70 atoms): 1 s on one shared H100.", "rev-vdW-DF2 relaxation of a slab in our DFT code, 5 runs (70 atoms): 35 to 80 s each on 16 vCPUs (AMD EPYC, Intel Xeon).", "rev-vdW-DF2 single point on a slab in our DFT code, with a search for lower electronic states, 4 runs (70 to 75 atoms): 18 to 619 s each on 16 vCPUs (AMD EPYC, Intel Xeon).", "a search for a fragment's poses with the learned potential PET-MAD (69 atoms): 492 s on 16 vCPUs (AMD EPYC).", "a search for a step's saddles with the learned potential PET-MAD, 2 runs (69 to 75 atoms): 241 to 926 s each on 16 vCPUs (AMD EPYC, Intel Xeon).", "a search for a fragment's poses among spectators with the learned potential PET-MAD (75 atoms): 661 s on 16 vCPUs (AMD EPYC).", "rev-vdW-DF2 search for a saddle and its ends in our DFT code, with the learned potential PET-MAD choosing the steps, 2 runs (75 atoms): 812 to 846 s each on 16 vCPUs (AMD EPYC, Intel Xeon).", "r²SCAN+rVV10 single point on a slab in our DFT code, with a search for lower electronic states, 2 runs (70 to 75 atoms): 139 to 166 s each on 16 vCPUs (AMD EPYC).", "optB88-vdW single point on a slab in our DFT code, with a search for lower electronic states, 2 runs (70 to 75 atoms): 65 to 67 s each on 16 vCPUs (AMD EPYC, Intel Xeon).", "RPBE single point on a slab in our DFT code, with a search for lower electronic states, 2 runs (70 to 75 atoms): 48 to 123 s each on 16 vCPUs (Intel Xeon).", "rev-vdW-DF2 force constants of an adsorbate by finite differences in our DFT code (75 atoms): 461 s on 16 vCPUs (AMD EPYC)."]}